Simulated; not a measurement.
{"formula": "Sr2HfMoO6", "space_group": "P2_1/c", "property": "band gap", "method": {"name": "HSE06, without phonons or spin–orbit coupling", "program": "dft", "known_error": "In our one test on a magnet of a 4d or 5d metal HSE06's gap was about 2 eV wider than the measured one, and in 44 magnetic insulators of 3d metals it missed by 0.7 eV on average."}, "notes": ["Those differ slightly, which adds to the error of any difference between the runs, and can by itself fail a check.", "Whether the gap is direct is judged in the zone of the magnetic cell, which is twice as large as the crystal's primitive cell and folds its bands.", "An atomic sphere holds only a third to three quarters of a 4d or 5d ion's spin.", "The remaining notes are on the crystal's structure and ground state.", "The gap in r²SCAN+U may be too narrow, but a U on Mo or W can also open a gap in a crystal that is really a metal.", "r²SCAN+U can choose the wrong magnetic order, or give one to a crystal that really has none."], "caution": "Some of these results are doubtful; see the notes after them.", "values": {"band_gap_eV": 1.48, "gap_type": "indirect", "least_direct_gap_eV": 1.61, "band_gap_with_spin_orbit_eV": null, "sizes_of_the_largest_moments_within_atomic_spheres_μB": {"Mo": 1.07}}, "structure": {"cell": {"a": 5.757, "b": 5.746, "c": 9.866, "beta": 125.54}, "sites": [["Sr", "4e", 0.2436, 0.0219, 0.7497], ["Hf", "2a", 0, 0, 0], ["Mo", "2d", 0.5, 0, 0.5], ["O", "4e", 0.1853, 0.2256, 0.4643], ["O", "4e", 0.247, 0.7288, 0.4671], ["O", "4e", 0.3182, 0.0103, 0.2542]], "relaxed_in": "r²SCAN+U (U = 2.7 eV on Mo)", "starting_structure": "a calculated one from the Alexandria database"}, "ground_state": {"method": "r²SCAN+U", "program": "dft", "energy_above_hull_meV_per_atom": 7, "band_gap_eV": 1.37, "band_gap_with_spin_orbit_eV": 1.37, "magnetic_order": "antiferromagnetic"}, "notes_on_the_results": {"notes": ["HSE06 can hold up moments and open a false gap in a compound of a 4d or 5d metal that is really a metal, as many ruthenates and molybdates are.", "HSE06 with spin–orbit coupling isn't set up here for magnets. The change that the coupling makes in r²SCAN+U would leave a gap of 1.48 eV, but what it does to this partly filled shell there needn't hold in HSE06."]}, "run_times": {"this_property": ["HSE06 single point (40 atoms, 16 k-points, spin-polarised): 2.5 min on 32 vCPUs (Intel Xeon).", "PBEsol+U single point, 2 runs (40 atoms, 4 k-points, spin-polarised): 23 to 26 s each on 4 vCPUs (AMD EPYC).", "PBEsol+U search for the lowest filling of the orbitals (40 atoms, 4 k-points, spin-polarised, light settings): 2.8 min on 4 vCPUs (AMD EPYC).", "HSE06 single point (40 atoms, 16 k-points, spin-polarised): 11 min on 32 vCPUs (AMD EPYC).", "Together these used 7.5 vCPU-hours."]}}